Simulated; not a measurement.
{"formula": "BaS2", "space_group": "C2/c", "property": "Seebeck coefficient against doping and temperature", "of": {"carriers": "electrons"}, "method": {"name": "Boltzmann equation at a constant relaxation time, on HSE06's bands with spin–orbit coupling, as our own script fitted them to its levels and r²SCAN's", "program": "The DFT code and BoltzTraP2 26.3.1"}, "notes": ["BoltzTraP2 interpolated the bands from 639 k-points that symmetry leaves distinct, and misses further points near the edges by about 1 meV.", "Each mass is that of one parabolic band with as many electrons and the same conductivity or Seebeck coefficient.", "While one sign of carrier conducts, the coefficient depends on how the relaxation time changes with energy, and not on its length. The second set of values has scattering in proportion to the density of states, which in doped crystals missed measurements by more, nearly always falling short, and sometimes had the wrong sign.", "The highest power factor is sought among the dopings of 10¹⁷ to 10²¹ per cm³ that give the coefficient the carriers' own sign, and leave the Fermi level within 0.5 eV of the gap.", "Doping only moves the Fermi level in the static crystal's bands, which is crude at 10²¹ per cm³. Phonon drag and polarons are left out, and whether the crystal can be so doped or so heated isn't calculated.", "The remaining notes are on the crystal's structure and ground state.", "The gap in r²SCAN+rVV10 is typically 20 to 30% too narrow, by our tests."], "caution": "Some of these results are doubtful; see the notes after them.", "structure": {"cell": {"a": 9.302, "b": 4.739, "c": 9.03, "beta": 118.32}, "sites": [["Ba", "4e", 0, 0.1437, 0.25], ["S", "8f", 0.1612, 0.353, 0.0221]], "relaxed_in": "r²SCAN+rVV10", "starting_structure": "a measured one from the Crystallography Open Database"}, "values": {"net_doping_per_cm3": [1e+18, 1e+19, 1e+20, 1e+21], "seebeck_coefficient_microvolt_per_K": {"300 K": [-675, -477, -284, -104], "600 K": [-741, -542, -344, -144], "900 K": [-766, -568, -369, -167]}, "seebeck_coefficient_with_scattering_by_density_of_states_microvolt_per_K": {"300 K": [-564, -370, -209, -120], "600 K": [-730, -532, -340, -169], "900 K": [-783, -585, -388, -195]}, "seebeck_coefficient_by_axis_microvolt_per_K": {"best conducting": {"300 K": [-678, -481, -287, -106], "600 K": [-743, -544, -346, -146], "900 K": [-768, -569, -371, -168]}, "second": {"300 K": [-670, -472, -280, -102], "600 K": [-738, -540, -341, -143], "900 K": [-764, -566, -367, -165]}, "third": {"300 K": [-621, -424, -229, -33], "600 K": [-673, -475, -276, -71], "900 K": [-699, -500, -302, -98]}}, "conductivity_over_relaxation_time_1e18_per_ohm_m_s": {"300 K": [0.058, 0.58, 5.8, 56], "600 K": [0.056, 0.56, 5.6, 55], "900 K": [0.054, 0.54, 5.4, 53]}, "conductivity_over_relaxation_time_by_axis_1e18_per_ohm_m_s": {"best conducting": {"300 K": [0.13, 1.3, 13, 130], "600 K": [0.13, 1.3, 13, 130], "900 K": [0.13, 1.3, 13, 130]}, "second": {"300 K": [0.038, 0.38, 3.7, 35], "600 K": [0.035, 0.35, 3.5, 34], "900 K": [0.034, 0.34, 3.4, 33]}, "third": {"300 K": [0.0045, 0.044, 0.42, 2.3], "600 K": [0.0026, 0.026, 0.25, 1.6], "900 K": [0.0018, 0.018, 0.18, 1.3]}}, "fermi_level_above_the_conduction_band_bottom_eV": {"300 K": [-0.12, -0.06, 0.01, 0.1], "600 K": [-0.31, -0.19, -0.07, 0.09], "900 K": [-0.51, -0.33, -0.15, 0.06]}, "conductivity_mass_in_electron_masses": {"300 K": [0.48, 0.48, 0.49, 0.5], "600 K": [0.5, 0.5, 0.5, 0.52], "900 K": [0.52, 0.52, 0.52, 0.53]}, "seebeck_mass_in_electron_masses": {"300 K": [4.1, 4.1, 4.2, 3.8], "600 K": [3.4, 3.4, 3.4, 2.9], "900 K": [2.8, 2.8, 2.7, 2.4]}, "highest_power_factor_over_relaxation_time_1e10_W_per_m_K2_s": {"300 K": 71, "600 K": 120, "900 K": 150}, "doping_at_that_power_factor_per_cm3": {"300 K": 5e+20, "600 K": 7e+20, "900 K": 8e+20}, "seebeck_coefficient_at_that_power_factor_microvolt_per_K": {"300 K": -154, "600 K": -178, "900 K": -184}, "gap_of_these_bands_eV": 2.7}, "ground_state": {"method": "r²SCAN+rVV10", "program": "dft", "energy_above_hull_meV_per_atom": 6, "magnetic_order": "none"}, "notes_on_the_results": {"notes": ["The bands are r²SCAN's, corrected by a fit to HSE06's own levels at 60 k-points. Near the edges the fit misses a point that is left out of it by about 5 meV, on average.", "The bands have a gap of 2.70 eV, against a gap of 1.93 eV in r²SCAN with spin–orbit coupling.", "Within 0.3 eV of their bottom, the conduction bands have minima at the zone-boundary point k = (1, 0, 0) (one valley), at the zone-boundary point k = (0.5, 0.5, −0.5) (2 valleys, 0.03 eV higher) and at the zone-boundary point k = (1, 0, −0.5) (one valley, 0.13 eV higher). Here k is in the reciprocal axes of the conventional cell. Valleys with a barrier of under 15 meV between them count as one.", "The values without an axis are for grains of all orientations side by side. In so low a symmetry the axes are the conductivity's principal ones, which are found anew at each doping and temperature. It can conduct under 5% as well along the third as it does at best, so the coefficient there is of little use.", "The remaining notes are on the crystal's structure and ground state.", "Learned potentials relaxed some other structures of this formula and put them higher, and DFT didn't calculate them, so one may still be lower."], "on_the_method": {"known_error": "In our only tests with gaps over 1 eV in r²SCAN, on three oxides and TiCoSb, whose gaps reach 2.2 eV, it fell short of all 14 measured coefficients, typically by a third."}}, "run_times": {"this_property": ["r²SCAN single point, 2 runs (6 atoms): 5 s (64 k-points) and 9 s (240 k-points) on 4 vCPUs (AMD EPYC).", "r²SCAN single point with band energies, 2 runs (6 atoms, 64 k-points): 6 s (bands at 20 k-points) and 10 s (bands at 103 k-points) on 4 vCPUs (AMD EPYC).", "r²SCAN+SOC single point with band energies, 9 runs (6 atoms, 64 k-points): from 6 s (bands at 26 k-points) to 24 s (bands at 149 k-points) on 16 vCPUs (AMD EPYC), summing to 2.1 min.", "r²SCAN+SOC single point with band energies (6 atoms, 64 k-points, bands at 5 k-points): 8 s on 4 vCPUs (AMD EPYC).", "Gaussian-process model of a hybrid's correction to the bands, 3 runs: 2 to 3 s each on 4 vCPUs (Intel Xeon), summing to 7 s.", "HSE06+SOC single point with band energies, 2 runs (6 atoms, 30 k-points, light settings): 49 s (bands at 20 k-points) and 92 s (bands at 28 k-points) on 16 vCPUs (AMD EPYC).", "BoltzTraP2, band interpolation and Boltzmann transport (6 atoms, 6 bands, 639 irreducible k-points): 26 s on 4 vCPUs (Intel Xeon).", "BoltzTraP2, band interpolation and search for valleys (6 atoms, 6 bands, 639 irreducible k-points): 24 s on 4 vCPUs (Intel Xeon).", "Together these used 77 vCPU-minutes."]}}